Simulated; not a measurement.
{"formula": "TmAuSn", "space_group": "F-43m", "property": "effective masses", "method": {"name": "r²SCAN without spin–orbit coupling or phonons, as the bare bands' conductivity masses, averaged over each edge's carriers at 300 K", "program": "Our DFT code and BoltzTraP2 26.3.1", "known_error": "We have no test with 4f electrons in the core, and in our tests on two lead chalcogenides, of whose gaps spin–orbit coupling takes much, masses without it were about four times the measured ones or more."}, "notes": ["The distance to the next band is the least at one k-point, among the states within 0.1 eV of the edge.", "Real 4f levels, which are left out, can lie within the gap, and then take the place of a band edge.", "Spin–orbit coupling splits a degenerate valence top, and in our tests on nine cubic crystals made the holes' density-of-states mass 1.8 times lighter.", "The remaining notes are on the crystal's structure and ground state.", "Tm is calculated as trivalent, with its 4f electrons held in the core, so their moment and levels are left out. Its PAW file is pslibrary's, regenerated with an added f projector that was set by agreement with VASP.", "In an intermetallic compound, boride, carbide or silicide of a transition metal, the gap in r²SCAN can be too wide as well as too narrow.", "With spin–orbit coupling a gap in r²SCAN is usually too narrow, so it needn't be nearer the real one than the gap without.", "The ground state's values with spin–orbit coupling are our DFT code's without it, plus the changes that VASP finds in r²SCAN, since our DFT code can't add it with our PAW files that hold 4f electrons in the core."], "caution": "Some of these results are doubtful; see the notes after them.", "structure": {"cell": {"a": 6.619}, "sites": [["Tm", "4a", 0, 0, 0], ["Au", "4c", 0.25, 0.25, 0.25], ["Sn", "4b", 0.5, 0.5, 0.5]], "relaxed_in": "r²SCAN", "starting_structure": "a measured one from the Crystallography Open Database"}, "values": {"electron_mass_mₑ": 0.38, "electron_density_of_states_mass_mₑ": 1.4, "effective_density_of_conduction_states_at_300_K_per_cm3": 4.1e+19, "conduction_bottom_at": "X", "distance_to_the_next_conduction_band_eV": 1.95, "hole_mass_mₑ": 0.32, "hole_density_of_states_mass_mₑ": 1.2, "effective_density_of_valence_states_at_300_K_per_cm3": 3.2e+19, "valence_top_at": "Γ", "distance_to_the_next_valence_band_eV": 0.0}, "ground_state": {"method": "r²SCAN", "program": "our DFT code", "energy_above_hull_meV_per_atom": 0, "magnetic_order_without_4f_moments": "none"}, "notes_on_the_results": {"notes": ["Spin–orbit coupling, which is left out, takes much of r²SCAN's gap, so the real masses may be far from these, and even several times lighter.", "Three bands meet at the valence top.", "The gap of these bands, 0.10 eV, is well under HSE06's, 0.18, so their edges may be other states than the real ones, or have other shapes."]}, "run_times": {"this_property": ["Our DFT code, r²SCAN single point with band energies, 6 runs (3 atoms, 7×7×7 k-mesh): from 6 s (bands at 35 k-points) to 15 s (bands at 320 k-points) on 4 vCPUs (AMD EPYC), summing to 55 s.", "BoltzTraP2, band interpolation and Boltzmann transport (3 atoms, 4 bands, 533 irreducible k-points): 34 s on 4 vCPUs (AMD EPYC).", "Together these used 5.9 vCPU-minutes."]}}